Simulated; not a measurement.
{"formula": "Cd4SeS3", "space_group": "Pmn2_1", "property": "point defect", "of": {"defect": "F on S's site", "site": ["S", "2a", 0, 0.8295, 0.1113]}, "method": {"name": "HSE06 supercell at one k-point, with the atoms held where r²SCAN+rVV10 left them after a search in PBEsol, and corrected for its size", "program": "VASP 6.6.1, with our DFT code for the band gap and the permittivities, and pydefect 0.10.1 for the correction"}, "notes": ["Charges from +1 to −1 were calculated, in a supercell of 48 atoms whose images lie 9.9 Å apart. There, at one mean-value k-point, away from Γ, VASP relaxed 13 defect structures with PBEsol, and then, with r²SCAN+rVV10, the best at each charge that the defect held. A relaxation stops, often at its first step in the second functional, once it is predicted to gain under 4 meV more in the first or 8 meV in the second, and that gain is counted. One that runs out of steps may have up to 50 meV left. The size correction (after Kumagai and Oba) uses a static permittivity of 8.8 to 9.4 by axis. Of two sites it is on the one that is lowest at a charge of +1, by 0.01 eV in PBEsol. Its other charges were started only there, and on another site its levels may differ.", "Only the nearest neighbours are listed, so longer bonds may be left out.", "A shallow level's depth isn't the hybrid's own, since the model takes its mass and permittivity from the study in r²SCAN.", "The remaining notes are on the crystal's structure and ground state.", "The gap in r²SCAN+rVV10 is typically 20 to 30% too narrow, by our tests."], "values": {"host_band_gap_eV": 2.04, "stable_charges": [1, 0], "transition_levels": [{"charges": "+1/0", "above_valence_band_eV": 2.02, "below_conduction_band_eV": 0.03, "kind": "shallow donor"}]}, "structure": {"cell": {"a": 8.371, "b": 7.25, "c": 6.812}, "sites": [["Cd", "2a", 0, 0.163, 0], ["Cd", "2a", 0, 0.8217, 0.4838], ["Cd", "4b", 0.2439, 0.6624, 0.9828], ["Se", "2a", 0, 0.1649, 0.6116], ["S", "2a", 0, 0.8295, 0.1113], ["S", "4b", 0.2491, 0.3342, 0.1104]], "relaxed_in": "r²SCAN+rVV10", "starting_structure": "a calculated one from the Alexandria database"}, "ground_state": {"method": "r²SCAN+rVV10", "program": "our DFT code", "energy_above_hull_meV_per_atom": 2, "magnetic_order": "none"}, "notes_on_the_results": {"notes": ["VASP then ran HSE06 on four of the defect's structures and on the perfect cell, with the atoms held. Those are the states that were stable in r²SCAN or might become so, and the hybrid hasn't tested any other charge. The valence-band top is the perfect cell's highest level, moved by r²SCAN's step from its k-point to the true top, and the gap of 2.0 eV is HSE06's by our DFT code.", "As the Fermi level rises through the gap, the defect's charge goes from +1 to 0. (+1/0) is shallow: no deeper state of its electron was found, and a hydrogen-like model with a calculated band mass of 0.15 free-electron masses binds it by roughly 0.026 eV. No negative state was found to be stable in the gap (though the crossing (+1/−1) lies only 0.06 eV inside the conduction band).", "Counting from the valence-band top, the study from r²SCAN+rVV10's energies, in the same gap, has (+1/−1) at 1.91 eV.", "At a charge of +1, it has 3 Cd at 2.33 to 2.37 Å, where S had 4 Cd at 2.53 Å (of which 1 Cd is now 3.39 Å away), and lies 0.3 Å off the site."], "on_the_method": {"known_error": "Twenty donors' levels were 0.13 eV from measured ones on average, but the eight deeper than 0.1 eV were 0.3 off and the worst 1.2."}}, "run_times": {"this_property": ["Our DFT code, r²SCAN single point, 2 runs (16 atoms): 15 s (24 k-points) and 40 s (96 k-points) on 4 vCPUs (AMD EPYC).", "Our DFT code, r²SCAN single point with band energies (16 atoms, 24 k-points, bands at 72 k-points): 18 s on 16 vCPUs (AMD EPYC).", "Our DFT code, r²SCAN single point with band energies (16 atoms, 24 k-points, bands at 5 k-points): 21 s on 4 vCPUs (AMD EPYC).", "Our DFT code, HSE06 single point (16 atoms, 36 k-points): 2.8 min on 16 vCPUs (AMD EPYC).", "Our DFT code, r²SCAN single point with band energies (16 atoms, 54 k-points, bands at 4 k-points): 33 s on 4 vCPUs (Intel Xeon Platinum 8259CL).", "Our DFT code, r²SCAN DFPT Γ-point phonons, permittivity and Born charges with their ground state (16 atoms, 36 k-points, 100-point k-mesh for the density and further k-points of its own for the field's response): 7.2 min on 4 vCPUs (Intel Xeon 6975P-C).", "pydefect, finite-size charge corrections, 20 runs: 2 to 3 s each on 4 vCPUs, summing to 44 s.", "Its runs, timed or not, include those on the perfect crystal, and the semilocal search for the defect's structures."]}}